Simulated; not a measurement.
{"material": "amorphous SiO₂/largely crystalline HfO₂ with an oxide layer of 75% Mo and 25% Gd", "family": "dipole layers between amorphous silica and largely crystalline hafnia", "design": {"dopant": "Mo", "codopant": "Gd", "share": 25}, "added_cations_1e14_per_cm2": {"Gd": 1.81, "Mo": 5.44}, "method": "Learned potentials made this structure. NEP89 quenched the two films, and PET-MAD relaxed them, and then, with every mass set to 25 u, melted the middle of the stack at 5000 K, held it at 3200 K for 4.5 ps, cooled it to 1400 K in 9 ps and then to 100 K, and relaxed it. r²SCAN in VASP at 420 eV (PAW, Γ point, dipole correction) then relaxed it for up to 12 steps, towards 0.12 eV/Å. Atoms tagged 0 stayed where the potentials put them, and those tagged 2 moved as one body. A threshold shift is the vacuum step of a blank, which is the same stack with a layer of HfO₂, less this stack's. The learned potential is poor for open 4f shells, so it melted Y in place of Gd, and only the DFT relaxation tells the two apart. There Gd is trivalent, with its 4f electrons held in the core, so their levels are left out of the gap. Our DFT code has no PAW file of Eu, Gd or Yb with 4f in the core, so VASP calculated these cells. The undoped ones are our DFT code's.", "check_against_measurements": "This method missed its check: for six elements, differences between mean shifts were 0.32 V off, where 0.25 was allowed and predicting no change gives 0.44. That supports a large change's direction, and not its size. The other quantities are unchecked. Measured with Gd alone, in other stacks: about −0.35 V from a cap of unknown dose, though +0.11 V without the gate's silicon overlayer (Caraveo-Frescas et al., Applied Physics Letters, 2012). No measured shift was compared for Mo.", "limits": "There is no silicon channel, gate metal or fixed charge, and the layer was put at the interface by hand. The potentials have no explicit long-range electrostatics. PET-MAD's energies favour large dipoles more than r²SCAN's do, so it probably exaggerates differences between layers. The slab's free faces can set its gap. The melt's height is fixed by an assumed volume for each oxide, which the added thickness mostly repeats.", "note": "This is one small glass. Its step scatters from glass to glass by 0.6 to 1.2 V, depending on the layer, so only the mean of many is a prediction. A state's shares are of its weight inside VASP's PAW spheres, and another division would give other shares.", "zero_of_the_shifts": "The blank only adds HfO₂ to HfO₂, which should shift nothing, yet its vacuum step lies 0.26 ± 0.05 V from that of the stack with no layer, for an unknown cause. So the zero of these shifts is unsure by about that much, and those from the blank were mostly more negative than the measured ones.", "threshold_shift_of_all_cells_V": {"mean": -0.372, "standard_error": 0.076, "cells": 127, "mean_from_the_stack_with_no_layer": -0.111}, "r2SCAN": {"vacuum_step_hafnia_less_silica_eV": -1.601, "slab_gap_eV": 2.345, "highest_filled_state_shares": {"O": 0.96, "Si": 0.01, "Hf": 0.0, "Mo": 0.01, "Gd": 0.02}, "lowest_empty_state_shares": {"O": 0.24, "Si": 0.0, "Hf": 0.04, "Mo": 0.72, "Gd": 0.0}, "threshold_shift_V": 0.325, "largest_force_left_eV_per_angstrom": 0.953, "dopants": {"Gd": {"effective_coordination_number": 5.56, "oxygen_bond_angstrom": 2.301, "share_of_its_oxygens_on_Si": 0.33, "share_of_its_oxygens_on_Hf": 0.33}, "Mo": {"effective_coordination_number": 3.96, "oxygen_bond_angstrom": 1.789, "share_of_its_oxygens_on_Si": 0.22, "share_of_its_oxygens_on_Hf": 0.26}}, "Si_O_Si_bridges": 44, "oxygens_on_one_Si": 8, "O_O_bonds": 0}, "structure_from_the_learned_potentials": {"cell_angstrom": [10.5, 10.5, 30.0], "elements": "O O O O O O Si O Si Si Si O O O O O Si Si Si O O O O O O Si Si Si O O O Si O O O O Si O O O O Si O O O O Si Si O O Si Si O O Si O O O O O Si Si Si Si O O O Si O O O Si O O Hf O O Hf Hf Hf O O O Hf O O O O Hf O O O Hf O O Hf O O O O Hf O Hf O O Hf O O O O O O Hf Hf Hf O Hf Hf O O O Hf Hf O Hf O O O Hf O Hf O O O O O O O O Hf Hf O O Hf Mo O O O O O Gd O Gd O O O O O Mo O Mo O O O O Mo O Mo O O O O Mo", "tags": "01000110010010111010110110011101111010000110111101110000110000011010101022221112112112212212212122211122122221112211111112221112121121212122221111111111111111111111111111111", "positions_angstrom": [[2.609, 7.785, 8.066], [7.154, 5.03, 11.119], [5.663, 5.964, 8.283], [4.306, 8.141, 6.118], [8.296, 1.01, 5.955], [7.653, 7.735, 11.741], [9.638, 10.33, 12.246], [8.242, 5.737, 7.278], [5.286, 4.387, 8.217], [9.635, 4.055, 11.562], [10.488, 8.053, 6.232], [6.395, 3.799, 7.208], [3.129, 2.82, 11.442], [2.153, 3.563, 5.498], [5.21, 3.957, 9.764], [1.272, 9.757, 9.216], [1.996, 3.947, 11.438], [8.825, 5.439, 5.792], [1.27, 8.149, 8.902], [3.838, 4.085, 7.555], [4.758, 1.149, 9.979], [4.918, 5.279, 12.216], [0.274, 1.742, 5.788], [8.612, 3.356, 12.63], [5.625, 9.095, 12.407], [6.728, 1.001, 6.285], [0.624, 3.317, 6.032], [4.108, 9.527, 12.73], [7.958, 6.841, 9.463], [9.952, 0.431, 10.756], [6.477, 1.127, 7.913], [5.734, 0.214, 9.078], [0.583, 3.573, 12.143], [6.703, 9.85, 10.094], [5.685, 2.756, 11.895], [6.797, 8.0, 7.302], [0.59, 3.408, 9.153], [1.538, 8.068, 5.714], [9.853, 0.628, 7.982], [2.889, 5.972, 6.043], [6.051, 10.086, 5.861], [3.754, 5.095, 13.315], [1.095, 1.89, 9.391], [4.785, 4.361, 5.138], [4.044, 0.631, 12.445], [1.671, 4.366, 9.912], [4.412, 1.81, 11.428], [0.263, 0.499, 9.341], [9.567, 6.902, 5.494], [9.66, 3.621, 9.974], [6.99, 9.224, 11.591], [8.061, 6.378, 10.995], [9.976, 4.324, 5.462], [4.895, 9.647, 8.183], [7.15, 6.618, 8.095], [6.222, 2.207, 5.301], [2.422, 5.277, 12.334], [1.07, 7.29, 10.205], [7.487, 4.775, 5.029], [0.604, 3.731, 7.586], [3.409, 4.463, 6.021], [5.507, 8.925, 6.864], [6.265, 3.812, 5.587], [5.756, 4.263, 11.264], [3.023, 8.612, 12.038], [0.049, 7.833, 7.884], [10.441, 9.012, 12.581], [2.859, 7.511, 6.483], [9.472, 5.722, 11.584], [9.984, 9.557, 5.883], [8.024, 10.223, 12.326], [9.77, 0.587, 6.376], [8.867, 3.6, 22.957], [1.874, 8.85, 22.964], [7.117, 10.264, 23.442], [3.617, 1.204, 24.971], [0.127, 2.165, 21.205], [3.448, 0.613, 19.454], [1.833, 3.297, 20.778], [5.369, 2.351, 24.545], [1.397, 4.366, 19.146], [2.059, 1.471, 14.577], [3.622, 8.896, 24.922], [0.15, 0.652, 19.798], [7.125, 1.31, 17.489], [1.87, 6.129, 23.154], [7.12, 6.455, 24.966], [9.17, 1.961, 19.154], [7.119, 5.014, 23.441], [1.87, 3.601, 22.96], [6.918, 4.876, 14.373], [5.372, 3.598, 22.958], [3.618, 10.263, 23.446], [7.108, 7.47, 21.023], [8.869, 8.848, 22.96], [7.138, 6.043, 19.456], [0.12, 6.455, 24.969], [5.368, 0.877, 23.157], [7.119, 1.206, 24.967], [3.667, 8.237, 16.889], [0.138, 6.001, 19.63], [1.73, 1.839, 19.257], [8.868, 2.352, 24.542], [3.62, 3.646, 24.916], [3.736, 7.478, 21.061], [1.871, 7.6, 24.546], [1.869, 0.878, 23.156], [0.118, 1.206, 24.969], [3.621, 6.453, 24.967], [6.987, 2.231, 20.594], [3.769, 3.723, 14.139], [3.546, 4.758, 21.162], [0.119, 10.265, 23.445], [3.619, 5.014, 23.44], [8.89, 8.517, 20.881], [1.939, 6.973, 19.385], [5.363, 3.475, 20.861], [3.787, 6.089, 19.506], [7.174, 4.72, 21.264], [1.4, 9.511, 15.506], [5.443, 10.188, 19.35], [5.37, 7.601, 24.542], [1.869, 2.351, 24.544], [0.118, 8.896, 24.92], [5.422, 8.676, 20.802], [3.614, 10.003, 21.244], [8.926, 7.133, 19.352], [8.869, 0.875, 23.154], [1.926, 8.462, 20.891], [5.367, 8.849, 22.958], [7.331, 0.605, 19.465], [7.173, 10.011, 21.276], [5.37, 6.126, 23.152], [0.089, 9.949, 21.388], [7.117, 8.897, 24.917], [3.75, 2.225, 20.731], [7.119, 3.648, 24.918], [5.415, 7.258, 19.229], [0.116, 3.648, 24.916], [0.119, 5.016, 23.442], [8.87, 7.601, 24.545], [8.87, 6.128, 23.155], [0.152, 7.443, 21.141], [8.889, 3.332, 20.805], [5.638, 1.844, 16.677], [0.094, 4.72, 21.308], [3.866, 9.327, 14.335], [1.769, 9.821, 19.435], [4.92, 0.447, 15.914], [4.678, 1.894, 18.165], [1.278, 7.443, 12.213], [5.431, 4.689, 19.307], [10.436, 3.523, 17.552], [9.126, 6.508, 14.993], [8.956, 9.917, 19.376], [10.011, 0.841, 13.55], [1.988, 3.829, 16.28], [10.412, 5.825, 17.454], [0.662, 0.641, 14.995], [0.053, 1.43, 16.433], [3.502, 4.601, 15.963], [3.513, 6.067, 14.632], [7.434, 6.177, 17.401], [3.634, 5.641, 17.386], [8.95, 4.564, 19.246], [9.006, 6.822, 16.671], [2.947, 0.262, 17.388], [3.266, 9.63, 16.065], [9.122, 3.702, 15.658], [5.034, 3.623, 16.359], [6.836, 2.218, 14.98], [9.19, 8.512, 16.838], [7.904, 3.52, 14.388]]}, "structure_after_r2SCAN": {"cell_angstrom": [10.5, 10.5, 30.0], "elements": "O O O O O O Si O Si Si Si O O O O O Si Si Si O O O O O O Si Si Si O O O Si O O O O Si O O O O Si O O O O Si Si O O Si Si O O Si O O O O O Si Si Si Si O O O Si O O O Si O O Hf O O Hf Hf Hf O O O Hf O O O O Hf O O O Hf O O Hf O O O O Hf O Hf O O Hf O O O O O O Hf Hf Hf O Hf Hf O O O Hf Hf O Hf O O O Hf O Hf O O O O O O O O Hf Hf O O Hf Mo O O O O O Gd O Gd O O O O O Mo O Mo O O O O Mo O Mo O O O O Mo", "tags": "01000110010010111010110110011101111010000110111101110000110000011010101022221112112112212212212122211122122221112211111112221112121121212122221111111111111111111111111111111", "positions_angstrom": [[2.609, 7.785, 8.066], [7.35, 4.971, 10.976], [5.663, 5.964, 8.283], [4.306, 8.141, 6.118], [8.296, 1.01, 5.955], [7.815, 7.733, 11.719], [9.595, 10.515, 12.315], [8.242, 5.737, 7.278], [5.286, 4.387, 8.217], [9.85, 4.153, 11.414], [10.488, 8.053, 6.232], [6.395, 3.799, 7.208], [3.26, 2.789, 11.425], [2.153, 3.563, 5.498], [5.294, 3.893, 9.734], [1.265, 9.764, 9.196], [2.213, 3.998, 11.362], [8.825, 5.439, 5.792], [1.267, 8.143, 8.939], [3.838, 4.085, 7.555], [4.871, 1.071, 10.045], [5.172, 5.382, 12.029], [0.274, 1.742, 5.788], [8.828, 3.349, 12.382], [5.565, 8.931, 11.975], [6.728, 1.001, 6.285], [0.624, 3.317, 6.032], [4.226, 9.477, 12.709], [7.98, 6.91, 9.429], [9.938, 0.436, 10.764], [6.477, 1.127, 7.913], [5.799, 0.179, 9.065], [0.775, 3.721, 12.065], [6.893, 9.83, 9.956], [5.838, 2.764, 11.869], [6.797, 8.0, 7.302], [0.745, 3.387, 9.116], [1.538, 8.068, 5.714], [9.853, 0.628, 7.982], [2.889, 5.972, 6.043], [6.051, 10.086, 5.861], [3.996, 5.232, 13.111], [1.149, 1.856, 9.394], [4.785, 4.361, 5.138], [4.255, 0.61, 12.516], [1.878, 4.326, 9.815], [4.554, 1.794, 11.469], [0.26, 0.497, 9.342], [9.567, 6.902, 5.494], [9.818, 3.695, 9.871], [7.056, 9.173, 11.452], [8.164, 6.382, 10.923], [9.976, 4.324, 5.462], [4.895, 9.647, 8.183], [7.15, 6.618, 8.095], [6.222, 2.207, 5.301], [2.645, 5.371, 12.177], [1.049, 7.439, 10.348], [7.487, 4.775, 5.029], [0.604, 3.731, 7.586], [3.409, 4.463, 6.021], [5.507, 8.925, 6.864], [6.265, 3.812, 5.587], [5.936, 4.237, 11.178], [2.924, 8.668, 12.333], [0.049, 7.833, 7.884], [10.661, 9.424, 12.956], [2.859, 7.511, 6.483], [9.606, 5.794, 11.493], [9.984, 9.557, 5.883], [7.998, 10.173, 12.314], [9.77, 0.587, 6.376], [9.682, 3.778, 22.486], [2.689, 9.029, 22.492], [7.932, 10.443, 22.971], [4.432, 1.383, 24.5], [0.909, 2.34, 20.764], [4.238, 0.801, 19.066], [2.605, 3.467, 20.333], [6.184, 2.53, 24.074], [2.049, 4.468, 18.709], [2.018, 1.386, 14.048], [4.438, 9.074, 24.451], [0.946, 0.81, 19.372], [7.943, 1.378, 17.07], [2.685, 6.308, 22.683], [7.935, 6.634, 24.495], [9.951, 2.141, 18.758], [7.934, 5.193, 22.969], [2.685, 3.78, 22.488], [7.508, 5.001, 14.171], [6.187, 3.776, 22.487], [4.433, 10.442, 22.974], [7.938, 7.623, 20.541], [9.684, 9.027, 22.489], [7.99, 6.217, 18.963], [0.936, 6.634, 24.497], [6.183, 1.056, 22.685], [7.934, 1.384, 24.495], [4.138, 8.467, 17.025], [0.937, 6.164, 19.175], [2.525, 1.992, 18.866], [9.683, 2.531, 24.07], [4.435, 3.825, 24.445], [4.581, 7.664, 20.568], [2.686, 7.778, 24.075], [2.684, 1.057, 22.684], [0.934, 1.385, 24.498], [4.436, 6.632, 24.496], [7.778, 2.407, 20.163], [4.051, 3.792, 13.833], [4.365, 4.941, 20.674], [0.934, 10.444, 22.973], [4.434, 5.193, 22.969], [9.712, 8.684, 20.416], [2.746, 7.075, 18.991], [6.147, 3.642, 20.386], [4.649, 6.272, 19.023], [7.98, 4.904, 20.8], [1.963, 9.498, 15.318], [6.258, 10.325, 18.927], [6.185, 7.78, 24.071], [2.684, 2.53, 24.073], [0.933, 9.075, 24.448], [6.256, 8.821, 20.334], [4.414, 10.17, 20.802], [9.746, 7.32, 18.869], [9.684, 1.054, 22.683], [2.746, 8.605, 20.43], [6.182, 9.028, 22.486], [8.126, 0.771, 19.053], [7.996, 10.171, 20.829], [6.185, 6.305, 22.68], [0.888, 10.11, 20.935], [7.932, 9.076, 24.445], [4.515, 2.397, 20.355], [7.934, 3.827, 24.447], [6.288, 7.423, 18.722], [0.931, 3.826, 24.444], [0.934, 5.194, 22.97], [9.685, 7.78, 24.074], [9.685, 6.306, 22.683], [0.956, 7.616, 20.682], [9.669, 3.521, 20.376], [6.355, 1.807, 16.378], [0.866, 4.913, 20.868], [4.473, 9.254, 14.319], [2.563, 9.972, 18.999], [5.673, 0.338, 15.791], [5.567, 2.089, 17.97], [1.112, 7.479, 12.477], [6.286, 4.875, 18.846], [11.068, 3.539, 17.181], [10.332, 6.598, 14.313], [9.758, 10.09, 18.919], [9.828, 1.119, 13.568], [2.585, 3.659, 16.091], [11.222, 6.0, 16.966], [0.801, 0.432, 14.687], [0.497, 1.238, 16.211], [4.036, 4.517, 15.694], [3.902, 6.114, 14.478], [8.409, 6.312, 16.809], [4.243, 5.642, 17.058], [9.716, 4.743, 18.792], [9.937, 6.919, 16.021], [3.585, 0.644, 16.966], [3.74, 9.701, 15.95], [9.73, 3.805, 15.345], [5.562, 3.556, 15.943], [7.344, 2.281, 14.704], [10.024, 8.624, 16.165], [8.424, 3.588, 14.174]]}, "run_times": ["melt and quench of 2 cells with the learned potential PET-MAD, 64 runs (173 atoms): 2,677 to 6,083 s each on 4 vCPUs (AMD EPYC, Intel Xeon).", "r²SCAN relaxation in VASP, 128 runs (173 atoms): 1,698 to 10,120 s each on 16 vCPUs (AMD EPYC, Intel Xeon).", "HSE06 single point in VASP, 4 runs (173 atoms): 1,449 to 2,208 s each on 16 vCPUs (AMD EPYC, Intel Xeon)."]}